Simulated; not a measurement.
{"formula": "Pd(AsF6)2", "space_group": "P-1", "property": "surface energy and band edges", "of": {"face": "(0 1 -2)", "termination": "half a plane of F, with half a plane of F at 1.00 Å, half a plane of PdAs2 at 1.56 Å, half a plane of F at 2.11 Å, half a plane of F at 3.12 Å and 2 F at 3.57 Å beneath it as cut"}, "method": {"name": "r²SCAN+rVV10 on a slab, with HSE06 for the band edges that are marked so", "program": "dft", "known_error": "Magnets with a gap are untested, and on ten faces of other crystals ionisation energies were on average 0.8 eV too low in r²SCAN and 0.4 eV off in HSE06, and up to 1.7 and 1.1 too low."}, "notes": ["The slab was started in the crystal's magnetic order, and no other was tried at the face.", "The band edges are the crystal's own, and leave out the face's states in the gap.", "Layers, chains or molecules can stay where the learned potential left them, with forces under the limit, so the outer atoms' moves are unsure.", "The moments are sizes, for each element's outermost atoms, however deep those lie. Each is within a sphere whose radius is about 0.4 of its atom's shortest bond, so a change in that bond at the face changes the value by that alone.", "The cut isn't flat, but goes round some atoms.", "The cut breaks 3.9 Pd–F (2.18 Å) bonds per nm², for the two new faces together.", "The slab's atoms weren't shaken in DFT, so any distortion that orders the orbitals at the face may have been missed. In our tests with a U on six faces whose ions have a choice of orbitals, shaking lowered two surface energies, by 12 and 23%.", "The slab is bare and stoichiometric. A learned potential (PET-OMat) chose its cut and starting positions, from which r²SCAN+rVV10 relaxed it, with its middle held. A reconstruction may have been missed.", "The remaining notes are on the crystal's structure and ground state.", "Without a U, the gap in r²SCAN+rVV10 of a compound with moments on an open d shell can be several times too narrow.", "r²SCAN+rVV10 can choose the wrong magnetic order, or give one to a crystal that really has none."], "caution": "Some of these results are doubtful; see the notes after them.", "values": {"surface_energy_J_per_m2": 0.3, "ionisation_energy_eV": 9.85, "electron_affinity_eV": 7.38, "ionisation_energy_hse06_eV": 11.09, "electron_affinity_hse06_eV": 6.8, "gap_at_face_eV": 1.66, "filled_surface_states_above_valence_top_eV": 0.24, "empty_surface_states_below_conduction_bottom_eV": 0.57, "tensile_surface_stress_averaged_over_directions_N_per_m": 0.1, "outer_atoms_move_out_from_slab_middle_A": {"F": {"least": -0.06, "greatest": 0.09}}, "moment_within_spheres_of_topmost_atoms_μB": {"Pd": 1.45}, "their_moment_within_spheres_in_the_crystal_μB": {"Pd": 1.47}}, "structure": {"cell": {"a": 4.863, "b": 5.332, "c": 8.384, "alpha": 105.23, "beta": 90.36, "gamma": 117.65}, "sites": [["Pd", "1a", 0, 0, 0], ["As", "2i", 0.2461, 0.487, 0.7352], ["F", "2i", -0.0205, 0.2812, 0.8583], ["F", "2i", 0.0201, 0.732, 0.4386], ["F", "2i", 0.0623, 0.716, 0.7803], ["F", "2i", 0.4203, 0.2711, 0.721], ["F", "2i", 0.4872, 0.2767, 0.357], ["F", "2i", 0.5082, 0.2775, 0.0643]], "relaxed_in": "r²SCAN+rVV10", "starting_structure": "a calculated one from the Materials Cloud three-dimensional crystals database, as copied in the data set Massive Atomic Diversity", "slab": {"atoms": 150, "thickness_A": 17.8, "surface_cell": {"a": 4.86, "b": 21.17, "gamma": 90.8}}}, "ground_state": {"method": "r²SCAN+rVV10", "program": "dft", "energy_above_hull_meV_per_atom": 0, "magnetic_order": "antiferromagnetic"}, "notes_on_the_results": {"notes": ["Relaxing moves F atoms by up to 2.5 Å, so the values are of a face that has rearranged, and may no longer end as it was cut.", "The gap at the face isn't converged with thickness: a thinner slab's is at most 1.22 eV.", "Another cut of this face gives 0.26 J/m²."]}, "run_times": {"this_property": ["The learned potential PET-OMat, first guess at the structure, which DFT may not use (30 atoms): 12 s on 4 vCPUs (AMD EPYC).", "The learned potential PET-OMat, screening and relaxations of candidate slabs, 4 runs: from 1.9 min (at most 96 atoms, 1 face) to 12 min (at most 96 atoms, 11 faces) on 16 vCPUs (AMD EPYC), summing to 23 min.", "r²SCAN+rVV10 relaxation in a fixed cell, 8 runs (spin-polarised, cell with vacuum): from 32 s (60 atoms, 8 k-points, 4 steps) to 5.8 min (150 atoms, 4 k-points, 7 steps) on 16 vCPUs (AMD EPYC), summing to 17 min.", "r²SCAN+rVV10 single point, 14 runs (spin-polarised): from 13 s (30 atoms, 35 k-points) to 3.3 min (150 atoms, 5 k-points, cell with vacuum) on 16 vCPUs (AMD EPYC), summing to 15 min.", "r²SCAN+rVV10 single point (30 atoms, 60 k-points, spin-polarised): 2.0 min on 4 vCPUs (Intel Xeon Platinum 8488C).", "r²SCAN+rVV10 single point with band energies, 5 runs (spin-polarised): from 15 s (30 atoms, 24 k-points, bands at 1 k-point) to 7.0 min (150 atoms, 5 k-points, bands at 14 k-points, cell with vacuum) on 16 vCPUs (AMD EPYC), summing to 20 min.", "HSE06 single point with band energies (30 atoms, 24 k-points, bands at 3 k-points, spin-polarised): 1.7 min on 16 vCPUs (AMD EPYC).", "HSE06 single point, 4 runs (spin-polarised, cell with vacuum): from 3.0 min (60 atoms, 6 k-points) to 8.3 min (90 atoms, 3 k-points) on 16 vCPUs (AMD EPYC), summing to 21 min.", "Together these used 26 vCPU-hours.", "These runs were for 4 cuts of its faces together."]}}